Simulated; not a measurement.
{"formula": "Ce3Cu4Ge4", "space_group": "Immm", "property": "plasma frequency and Fermi velocity", "method": {"name": "r²SCAN", "program": "The DFT code and BoltzTraP2 26.3.1", "known_error": "In our tests on 28 metals, its plasma frequencies missed the measured ones by 13% in the median and were mostly too high, most of all in the magnets Fe and FeSn, at 1.7 and 2.6 times the measured."}, "notes": ["BoltzTraP2 interpolated the bands from 3364 irreducible k-points. The sums over the Fermi surface are at 300 K, without spin–orbit coupling, averaged over magnetic domains. The plasma frequency is Drude's, unscreened. All electrons are taken to have one mean free path λ, which isn't calculated. Correlations that make electrons heavier are left out.", "These are the figures of the magnetic order that is given, and can change much with that order.", "Where Ce's 4f states lie at the Fermi level, their correlation can make the real velocity and plasma frequency far lower.", "The remaining notes are on the crystal's structure and ground state.", "r²SCAN leaves the 4f electron of trivalent Ce at the Fermi level, which can make an insulator a metal. A partly filled 4f shell has several states in r²SCAN, and a calculation can end in one that is up to 0.1 eV per atom above the lowest.", "r²SCAN can give a metal moments that are too large, or that the real one lacks, and can choose the wrong order."], "caution": "The crystal's structure or ground state is in some doubt; see the notes after the results.", "structure": {"cell": {"a": 4.357, "b": 6.686, "c": 14.253}, "sites": [["Ce", "2a", 0, 0, 0], ["Ce", "4j", 0.5, 0, 0.3651], ["Cu", "8l", 0, 0.3155, 0.3354], ["Ge", "4h", 0, 0.1869, 0.5], ["Ge", "4i", 0, 0, 0.2162]], "relaxed_in": "r²SCAN", "starting_structure": "a calculated one from the Materials Project"}, "values": {"plasma_frequency_eV": 1.63, "rms_fermi_velocity_1e5_m_per_s": 1.69, "resistivity_times_mean_free_path_1e-16_ohm_m2": 40.5, "lowest_plasma_frequency_eV": 1.2, "highest_plasma_frequency_eV": 1.98, "resistivity_times_mean_free_path_along_best_axis_1e-16_ohm_m2": 31.6, "resistivity_times_mean_free_path_along_worst_axis_1e-16_ohm_m2": 58.0}, "ground_state": {"method": "r²SCAN", "program": "dft", "energy_above_hull_meV_per_atom": 24, "magnetic_order": "antiferromagnetic", "kind_of_order_is_decided_in_this_method": false}, "notes_on_the_results": {"notes": ["The plasma frequency is 1.98 eV along a, 1.62 along b and 1.20 along c, with a root mean square of 1.63. On their own k-mesh, these sums have 0.68 states per eV and atom at the Fermi level.", "The resistivity times λ is 31.6 × 10⁻¹⁶ Ω m² along a, 39.7 along b and 58.0 along c, with a harmonic mean of 40.5.", "The remaining notes are on the crystal's structure and ground state.", "Another structure of this formula, one from OQMD in space group Immm too but with its atoms arranged differently, lies 22 meV per atom below the crystal.", "The magnetic order is undecided, since the states that were compared may fill their orbitals differently."]}, "run_times": {"this_property": ["r²SCAN single point with band energies, 42 runs (22 atoms, 240 k-points, spin-polarised): from 4.8 min (bands at 306 k-points) to 12 min (bands at 320 k-points) on 32 vCPUs (AMD EPYC), summing to 5.8 h.", "BoltzTraP2, band interpolation and Boltzmann transport, 4 runs (22 atoms, 18 bands): from 4 s (69 irreducible k-points) to 10 s (1,098 irreducible k-points) on 4 vCPUs (AMD EPYC), summing to 23 s.", "BoltzTraP2, band interpolation and Boltzmann transport (22 atoms, 18 bands, 3,364 irreducible k-points): 31 s on 32 vCPUs (AMD EPYC).", "Together these used 185 vCPU-hours."]}}